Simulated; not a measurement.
{"formula": "ZrMnFeP2", "space_group": "I-4m2", "property": "Mössbauer parameters", "of": {"nucleus": "57Fe"}, "method": {"name": "r²SCAN", "program": "dft", "known_error": "In our tests its isomer shifts missed 37 measured ones by 0.07 mm/s on average, and its splittings were typically a quarter off, but far more in FeSi, FeP and FeSe and where d orbitals are nearly degenerate."}, "notes": ["The parameters are for atoms at rest. Velocities are for the γ ray of 14.41 keV. The splitting has the sign of eQVzz, for the excited level's tabulated quadrupole moment Q of +160 mb (Stone, IAEA, INDC(NDS)-0833, 2021).", "The isomer shift is against α-iron, at room temperature, from the density at the nucleus by a straight line that is fitted to the measured shifts of 37 sites.", "The remaining notes are on the crystal's structure and ground state.", "r²SCAN puts the magnetic metals Cr, Fe and Co too low in energy beside many of their compounds, so one that has been made can seem unstable, most of all where that element is among its competing phases."], "values": {"sites": {"Fe": {"isomer_shift_mm_per_s": 0.18, "quadrupole_splitting_mm_per_s": 0.17, "Vzz_1e21_V_per_m2": 1.03, "asymmetry": 0, "Vzz_axis": "along c"}}}, "structure": {"cell": {"a": 3.776, "c": 9.022}, "sites": [["Zr", "2a", 0, 0, 0], ["Mn", "2c", 0, 0.5, 0.25], ["Fe", "2d", 0, 0.5, 0.75], ["P", "4e", 0, 0, 0.3701]], "relaxed_in": "r²SCAN", "starting_structure": "a calculated one from the Alexandria database"}, "ground_state": {"method": "r²SCAN", "program": "dft", "energy_above_hull_meV_per_atom": 173, "magnetic_order": "none"}, "notes_on_the_results": {"notes": ["By Löwdin's projections, Fe's d orbitals hold 7.20 electrons, and dxy + dx²−y² − (dxz + dyz)/2 − dz² is −0.09, with z along the axis of Vzz. These counts move charge from anions to cations, so they compare only between sites with like neighbours, and to about 0.03 electron. A positive imbalance makes Vzz more positive, but uneven p orbitals, which aren't counted, often outweigh it."]}, "run_times": {"this_property": ["r²SCAN single point with electric field gradients, 2 runs (5 atoms): 24 s (3,087 k-points) and 53 s (6,561 k-points) on 4 vCPUs (AMD EPYC).", "r²SCAN single point (5 atoms, 1,600 k-points): 24 s on 4 vCPUs (AMD EPYC).", "Together these used 6.7 vCPU-minutes."]}}